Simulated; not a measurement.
{"material": "amorphous Ge₃₃S₆₇", "nominal_atomic_percent": {"Ge": 33.0, "S": 67.0}, "how_its_cells_were_made": "A learned potential (a NEP) cooled 6 melts of about 100 atoms (starting temperature 1200 K) at 0.7 K/ps, under 0.3 GPa, and another, PET-MAD, annealed them. VASP, in r²SCAN+rVV10 without spin, then relaxed each glass's atoms and volume at 0 K. The melts were cooled under a load, which was chosen to bring six trial glasses near their measured densities. So fast a quench leaves more disorder than a real glass has, and the composition may really crystallise or unmix.", "cell": "Number 4 of 6. One cell's values scatter about the glass's.", "atoms_in_the_cell": {"Ge": 33, "S": 67}, "structure": {"method": "A learned potential's quench, last relaxed in r²SCAN+rVV10 by our DFT code.", "cubic_cell_side_angstrom": 14.201, "positions_angstrom": {"Ge": [[7.49, 0.39, 2.99], [3.05, 7.64, 8.87], [10.01, 2.41, 0.47], [11.97, 0.85, 10.21], [12.48, 7.4, 11.37], [1.57, 8.12, 12.03], [10.53, 5.3, 13.08], [5.99, 7.51, 4.71], [0.11, 9.29, 9.25], [1.59, 0.72, 1.24], [6.4, 13.53, 12.45], [8.48, 13.06, 5.24], [10.15, 8.76, 13.52], [3.05, 13.19, 7.41], [10.51, 13.25, 7.86], [13.79, 12.67, 1.17], [10.43, 2.56, 7.65], [2.58, 7.37, 4.76], [6.1, 1.92, 0.66], [3.02, 3.28, 0.76], [1.83, 10.12, 6.52], [3.87, 5.07, 6.48], [2.47, 6.77, 1.0], [8.29, 9.89, 5.61], [11.76, 9.61, 2.4], [2.92, 2.2, 8.36], [11.12, 10.73, 10.79], [4.88, 13.93, 9.46], [11.58, 7.18, 4.12], [6.13, 11.17, 14.16], [11.8, 14.0, 12.97], [5.74, 8.64, 1.59], [10.8, 4.77, 5.74]], "S": [[12.57, 6.16, 5.84], [9.29, 6.77, 14.18], [13.18, 11.32, 2.82], [11.72, 2.89, 9.45], [1.51, 8.56, 0.0], [9.41, 4.54, 7.48], [0.92, 8.96, 4.91], [1.67, 5.39, 6.18], [1.7, 6.21, 2.95], [10.67, 12.88, 5.69], [4.44, 5.98, 8.45], [5.49, 0.27, 2.01], [6.82, 9.11, 13.79], [9.8, 5.78, 4.03], [7.85, 12.57, 13.8], [6.87, 13.4, 10.29], [5.18, 10.79, 1.93], [11.39, 3.83, 1.53], [7.32, 7.76, 2.9], [5.37, 5.35, 4.81], [9.12, 0.81, 8.16], [2.64, 11.98, 5.61], [5.17, 3.88, 0.95], [12.4, 4.57, 14.09], [8.53, 12.66, 3.0], [5.09, 14.11, 7.26], [12.35, 8.63, 13.2], [9.88, 9.83, 7.52], [12.59, 13.69, 8.55], [0.57, 3.79, 7.19], [6.36, 1.56, 12.73], [13.28, 1.15, 11.99], [10.89, 5.93, 10.99], [11.21, 9.32, 4.55], [1.58, 0.64, 7.45], [12.14, 8.65, 9.5], [4.27, 8.75, 3.99], [10.02, 10.13, 1.1], [13.57, 0.69, 1.45], [7.17, 11.82, 6.43], [4.06, 1.66, 10.23], [3.54, 7.74, 11.09], [2.61, 1.53, 13.62], [4.32, 2.91, 6.76], [1.84, 12.7, 1.26], [3.65, 9.38, 7.6], [4.62, 12.31, 12.93], [11.44, 2.61, 5.66], [8.11, 2.37, 1.83], [9.53, 11.32, 8.85], [1.92, 4.94, 13.99], [2.29, 2.31, 2.65], [0.88, 7.39, 8.41], [4.62, 6.97, 0.6], [0.19, 10.96, 7.83], [9.35, 3.39, 12.82], [3.32, 12.34, 9.48], [0.21, 6.36, 11.56], [10.52, 0.26, 0.54], [9.29, 9.59, 11.66], [6.98, 8.17, 6.55], [0.81, 10.05, 11.21], [12.76, 12.06, 13.46], [12.55, 7.52, 2.13], [1.42, 3.71, 9.05], [7.68, 0.97, 5.09], [10.31, 13.94, 11.29]]}}, "density": {"method": "The volume that VASP's r²SCAN+rVV10 gave after the learned potential's quench.", "known_error": "It was about 4% under the measured density in 32 chalcogenide glasses and films.", "g_per_cm3": 2.63}, "thermal_conductivity": {"method": "Calculated by the harmonic theory of Allen and Feldman, in r²SCAN+rVV10 without spin, by our plane-wave PAW DFT code. That relaxed the cell's atoms again at its volume, to 0.003 eV/Å, and found its force constants by perturbation theory, at 300 eV and Γ. They were interpolated to 4×4×4 wavevectors, with the long-ranged forces of the Born charges. A mode's diffusivity sums its couplings to the others by the heat flux, and we gave that sum's delta function a Gaussian's standard deviation of 0.61 meV, which is four spacings of the lower half of the modes. The modes have Bose–Einstein statistics, and the structure is frozen at every temperature. Anharmonicity, the long free paths of sound waves, any electrons' heat and a film's interfaces are left out.", "known_error": "It usually reads low, and it failed its check on changes. For about 35 chalcogenide glasses and films at room temperature, it gave a median of about 0.75 of the measured value, and 0.6 to 1.15 for eight in ten. Most bulk selenides read about 0.7, as did Ge₂Sb₂Te₅, the best-measured film, while one laboratory's films and two Te-rich glasses mostly read high. It followed the changes among bulk Ge–Ga–Se glasses, but among like tellurides it did worse than assuming none. Other temperatures are unchecked, and many such glasses soften or crystallise below 600 K.", "at_300_k_w_per_m_k": 0.231, "along_x_y_and_z_at_300_k_w_per_m_k": [0.155, 0.297, 0.24], "by_temperature_w_per_m_k": {"100 K": 0.184, "150 K": 0.207, "200 K": 0.219, "250 K": 0.226, "300 K": 0.231, "400 K": 0.236, "500 K": 0.238, "600 K": 0.24}}, "dielectric_response": {"method": "Perturbation theory in r²SCAN+rVV10 by our DFT code, on one shifted k-point, with the ions' part from the harmonic modes at Γ. One soft mode can dominate that part in a cell.", "known_error": "These weren't checked against measurements, and defect levels in a quenched cell's gap can inflate them. In 99 chalcogenide cells the electronic constant was a median 6% above that of a method in VASP, and the static one 9%.", "electronic_dielectric_constant": 4.55, "static_dielectric_constant": 7.22, "mean_born_charges_e": {"Ge": 2.51, "S": -1.23}}, "run_times": ["r²SCAN+rVV10 relaxation, perturbation theory with a field and Allen–Feldman sums in our DFT code (100 atoms): 542 s on 16 vCPUs (AMD EPYC)."]}